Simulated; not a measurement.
{"formula": "NiV3O8", "space_group": "P1", "property": "piezoelectric response", "method": {"name": "r²SCAN+U (U = 2.4 eV on Ni and 1 eV on V), from the Berry phases and stresses of strained cells, the Born charges and the vibrations at Γ, at 0 K, with those charges from Berry phases, and with the electronic permittivity in HSE06, in its magnetic order", "program": "dft", "known_error": "In our tests of r²SCAN on three crystals like wurtzite, d₃₃ was 2 to 20% from the measured one, and a soft crystal's coefficients, or those whose electrons' and atoms' parts largely cancel, can be much further off; none of those tests was on a magnet."}, "notes": ["Perturbation theory here doesn't take r²SCAN with spin, so the electronic permittivity, on which k² and g rest in part, is HSE06's. In our tests HSE06's electronic permittivity was 5% below the measured one in MnO, and 7 to 25% below PBEsol+U's in four oxides.", "The coefficients are the independent ones of one domain, in Voigt's notation, with x along a and y in the plane of a and b. e is for a held strain, and d for a free crystal.", "The remaining notes are on the crystal's structure and ground state.", "In our tests on oxides, the gap in r²SCAN with a U missed measured ones by 0.5 eV on average, and was about as often too wide as too narrow.", "r²SCAN+U can choose the wrong magnetic order, or give one to a crystal that really has none."], "caution": "The crystal's structure or ground state is in some doubt; see the notes after the results.", "values": {"largest_longitudinal_e_C_per_m2": 1.28, "largest_longitudinal_d_pC_per_N": 5.7, "largest_shear_d_pC_per_N": 8.0, "size_of_hydrostatic_d_pC_per_N": 4.6, "largest_longitudinal_g_mV_m_per_N": 18.5, "largest_thickness_coupling_k2_percent": 2.0, "largest_shear_thickness_coupling_k2_percent": 1.9, "largest_clamped_film_e31f_C_per_m2": 0.77, "largest_harvesting_figure_GPa": 3.9, "e_C_per_m2": {"e11": 0.01, "e12": 0.16, "e13": 0.58, "e14": 0.0, "e15": -0.14, "e16": -0.23, "e21": 0.64, "e22": 0.28, "e23": -0.21, "e24": 0.21, "e25": -0.11, "e26": -0.01, "e31": 0.61, "e32": 0.23, "e33": 1.09, "e34": -0.31, "e35": 0.06, "e36": 0.17}, "d_pC_per_N": {"d11": -1.2, "d12": -0.1, "d13": 2.9, "d14": 0.7, "d15": -3.2, "d16": -4.3, "d21": 3.5, "d22": 1.0, "d23": -2.5, "d24": 3.1, "d25": -1.8, "d26": -0.2, "d31": 1.2, "d32": -1.2, "d33": 3.8, "d34": -4.5, "d35": 0.9, "d36": 2.6}}, "structure": {"cell": {"a": 3.796, "b": 6.261, "c": 6.298, "alpha": 74.3, "beta": 89.87, "gamma": 72.44}, "sites": [["Ni", "1a", 0, 0, 0], ["V", "1a", 0.5795, 0.828, 0.396], ["V", "1a", 0.7534, 0.6079, 0.9815], ["V", "1a", 0.8797, 0.2129, 0.4138], ["O", "1a", 0.0441, 0.9005, 0.3517], ["O", "1a", 0.1702, 0.6491, 0.9855], ["O", "1a", 0.4182, 0.1525, 0.3794], ["O", "1a", 0.5441, 0.9052, 0.0588], ["O", "1a", 0.6432, 0.7034, 0.6805], ["O", "1a", 0.7376, 0.5183, 0.3314], ["O", "1a", 0.8484, 0.3159, 0.0434], ["O", "1a", 0.9219, 0.142, 0.6801]], "relaxed_in": "r²SCAN+U (U = 2.4 eV on Ni and 1 eV on V)", "starting_structure": "a calculated one from the Alexandria database"}, "ground_state": {"method": "r²SCAN+U", "program": "dft", "energy_above_hull_meV_per_atom": 51, "magnetic_order": "ferromagnetic", "kind_of_order_is_decided_in_this_method": false}, "notes_on_the_results": {"notes": ["Elastic constants, with the atoms free and no field: C₁₁ = 239, C₁₂ = 87.0, C₁₃ = 111, C₂₂ = 245, C₂₃ = 106, C₃₃ = 264, C₄₄ = 58.4, C₅₅ = 52.8 and C₆₆ = 57.5 GPa, among others.", "The longitudinal e is largest in size along (x, y, z) = (0.19, −0.26, 0.95), at +1.28 C/m². Of that, 0.00 comes from the electrons with the atoms held, and +1.28 from the atoms' shifts.", "A plate's most nearly longitudinal thickness vibration has a coupling k² of up to 2.0%, with the plate's normal along (x, y, z) = (0.26, −0.28, 0.93). Along it, the static permittivity with the cell held is 33.6, and the stiffness against stretching is 267 GPa. A shear thickness vibration's k² is up to 1.9%, with the normal along (x, y, z) = (0.54, −0.73, 0.43). Its motion is along (x, y, z) = (−0.54, 0.19, 0.82), with an e of 0.51 C/m² in size and a stiffness at zero field of 67.7 GPa. The static permittivity along that normal is 22.8.", "In a film that its substrate holds in the plane, the transverse coefficient e₃₁,f, which is the charge on its faces for a stretch in the plane, is up to 0.77 C/m² in size, with the film's normal along (x, y, z) = (0.97, −0.07, 0.25). With that normal, e₃₁,f is +0.77 C/m² for a stretch along (x, y, z) = (−0.25, −0.05, 0.97), against +0.11 for one across that. Of the +0.77, −0.09 comes from the electrons with the atoms held, and +0.86 from the atoms' shifts, to which the vibration at 100 cm⁻¹ (82% V, by kinetic energy) gives +1.36. The harvesting figure e₃₁,f²/ε is up to 3.9 GPa, with the normal along (x, y, z) = (−0.20, 0.84, 0.49), where e₃₁,f is 0.73 C/m² in size and the film's relative permittivity is 15.5.", "In size, the largest longitudinal d is 5.7 pC/N, along (x, y, z) = (0.13, −0.38, 0.92). The largest voltage coefficient g of a plate with electrodes on its faces, which is d over the free crystal's permittivity, both along its normal, is 18.5 mV m/N, along (x, y, z) = (0.17, −0.42, 0.89). The largest shear coefficient of any cut is 8.0 pC/N in size, with the field along (x, y, z) = (0.30, −0.78, 0.55), and the shear in a plane that contains the field. The hydrostatic coefficient, which is the polarisation that an equal pressure on all sides gives, is 4.6 pC/N in size.", "For comparison, the crystal was relaxed again and calculated wholly in PBEsol, with a U of 6.2 eV on Ni and 2.4 eV on V. Its volume there is 0.1% smaller. That gives a largest longitudinal e of 1.37 C/m² and d of 6.0 pC/N. That relaxation, and any run in PBEsol with phonons or Berry phases, count in this record's times, but not in its values.", "The remaining notes are on the crystal's structure and ground state.", "The crystal's relaxation began in space group Cm with 12 atoms in the primitive cell, and didn't keep that symmetry.", "The magnetic order is undecided, since the lowest states are too close to rank with confidence."]}, "run_times": {"this_property": ["r²SCAN+U finite-difference Γ-point phonons with their ground state (12 atoms, 160 k-points, spin-polarised): 37 min on 16 vCPUs (AMD EPYC).", "r²SCAN+U single point with Berry-phase polarisation, 86 runs (12 atoms, spin-polarised): from 90 s to 4.3 min (both of those: 360 k-points) on 16 vCPUs, summing to 3.0 h.", "HSE06 single point (12 atoms, 72 k-points, spin-polarised): 6.8 min on 16 vCPUs (AMD EPYC).", "HSE06 DFPT permittivity and Born charges with their ground state (12 atoms, 72 k-points, 288-point k-mesh for the field's response in a reduced basis, 480-point k-mesh for the sum of the electric susceptibility, 16-point k-mesh for the exact exchange in that response, spin-polarised): 74 min on 32 vCPUs (AMD EPYC).", "PBEsol+U single point, 5 runs (spin-polarised): from 17 s (24 atoms, 40 k-points) to 63 s (24 atoms, 144 k-points) on 16 vCPUs, summing to 3.0 min.", "PBEsol+U single point, 2 runs (24 atoms, 18 k-points, spin-polarised, light settings): 19 to 23 s each on 4 vCPUs (AMD EPYC).", "PBEsol+U search for the lowest filling of the orbitals, 2 runs (24 atoms, 12 k-points, spin-polarised, light settings): 28 to 98 s each on 4 vCPUs (AMD EPYC).", "PBEsol+U relaxation (24 atoms, 80 k-points, spin-polarised, 7 steps): 1.8 min on 16 vCPUs (Intel Xeon).", "PBEsol+U single point with band energies, 2 runs (12 atoms, 300 k-points, spin-polarised): 25 s (bands at 82 k-points) and 49 s (bands at 492 k-points) on 16 vCPUs (AMD EPYC).", "PBEsol+U DFPT Γ-point phonons, permittivity and Born charges with their ground state (12 atoms, 160 k-points, 192-point k-mesh for the field's response in a reduced basis, 576-point k-mesh for the sum of the electric susceptibility, spin-polarised): 35 min on 16 vCPUs (AMD EPYC).", "PBEsol+U single point with Berry-phase polarisation, 13 runs (12 atoms, 324 k-points, spin-polarised): 67 s to 2.9 min each on 16 vCPUs, summing to 20 min.", "Together these used 115 vCPU-hours."]}}